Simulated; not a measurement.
{"formula": "In6MoO12", "space_group": "R-3", "property": "point defect", "of": {"defect": "C on O's site", "site": ["O", "18f", 0.0172, 0.1768, 0.8814]}, "method": {"name": "HSE06 supercell at one k-point, with the atoms held where r²SCAN left them after a search in PBEsol, and corrected for its size", "program": "VASP 6.6.1, with our DFT code for the band gap and the permittivities, and pydefect 0.10.1 for the correction"}, "notes": ["In such a compound of Mo, HSE06's gap may be too wide as well as too narrow, and the levels' depths err with it.", "The remaining notes are on the crystal's structure and ground state.", "The gap in r²SCAN is typically 20 to 30% too narrow, by our tests."], "caution": "Some of these results are doubtful; see the notes after them.", "structure": {"cell": {"a": 9.508, "c": 8.951}, "sites": [["In", "18f", 0.0336, 0.2497, 0.6445], ["Mo", "3a", 0, 0, 0], ["O", "18f", 0.0172, 0.1768, 0.8814], ["O", "18f", 0.0195, 0.2187, 0.3946]], "relaxed_in": "r²SCAN", "starting_structure": "a calculated one from the Alexandria database"}, "values": {"host_band_gap_eV": 3.67, "stable_charges": null, "transition_levels": [{"charges": "+4/+3", "above_valence_band_eV": 3.06, "below_conduction_band_eV": 0.61}, {"charges": "+3/-2", "above_valence_band_eV": null, "below_conduction_band_eV": null}]}, "ground_state": {"method": "r²SCAN", "program": "our DFT code", "energy_above_hull_meV_per_atom": 32, "magnetic_order": "none"}, "notes_on_the_results": {"notes": ["Charges from +4 to −2 were calculated, in a supercell of 76 atoms whose images lie 9.5 Å apart. There, at one mean-value k-point, away from Γ, VASP relaxed 23 defect structures with PBEsol, and then, with r²SCAN, the best at each charge that the defect held. A relaxation stops, often at its first step in the second functional, once it is predicted to gain under 4 meV more in the first or 8 meV in the second, and that gain is counted. One that runs out of steps may have up to 50 meV left. The size correction (after Kumagai and Oba) uses a static permittivity of 21 to 99 by axis. Of two sites it is on the one that is lowest at a charge of −2, by 0.54 eV in PBEsol. Its other charges were started only there, and on another site its levels may differ.", "VASP then ran HSE06 on eight of the defect's structures and on the perfect cell, with the atoms held. Those are the states that were stable in r²SCAN or might become so, and the hybrid hasn't tested any other charge. The valence-band top is the perfect cell's highest level, moved by r²SCAN's step from its k-point to the true top, and the gap of 3.7 eV is HSE06's by our DFT code.", "As the Fermi level rises through the gap, the defect's charge seems to go from +4 to +3, then −2. (+4/+3) lies 3.06 eV above the valence-band top and 0.61 eV below the conduction-band bottom. (+3/−2) isn't settled: at a charge of +1, its electron might trap itself in so polar a crystal, and no distortion that would trap it was calculated. The charge of −2 may not be stable at all, since the state at a charge of +1 may lie lower.", "Counting from the valence-band top, the study from r²SCAN's energies, in the same gap, has (+4/+3) at 2.84 eV; (+3/−2) unsettled at 3.15 eV. That study's energy at a charge of +3 isn't plain r²SCAN's, whose self-interaction tends to spread a carrier. The trapped electron's energy is taken from its orbital, as calculated in the same structure without that carrier.", "At a charge of −2, it has 1 Mo at 1.78 Å and 2 In at 2.17 to 2.33 Å, where O had 1 Mo at 1.92 Å and 2 In at 2.21 to 2.29 Å. At a charge of +3, with one unpaired electron and 75% of the atoms' spin on one Mo, it has 2 O at 1.27 to 1.31 Å and 1 Mo at 2.02 Å, where O had 1 Mo at 1.92 Å and 2 In at 2.21 to 2.29 Å (of which 2 In are now 3.01 to 4.26 Å away), and lies 1.7 Å off the site, and one O atom has moved 1.2 Å towards the defect's site. At a charge of +4, it has 2 O at 1.26 to 1.30 Å and 1 Mo at 2.08 Å, where O had 1 Mo at 1.92 Å and 2 In at 2.21 to 2.29 Å (of which 2 In are now 3.02 to 4.31 Å away), and lies 1.8 Å off the site, and one O atom has moved 1.2 Å towards the defect's site.", "At a charge of −2, HSE06 leaves a force of 0.9 eV/Å, net of any in the perfect cell, on an atom, so that state might gain up to some tenths of an eV by relaxing. With self-interaction taken out, the study in r²SCAN traps an electron 0.83 eV from the conduction-band bottom, at a charge of +3. Methods can differ by half an eV or more on such a carrier, even on one structure.", "These further numbers aren't settled. By HSE06's own states, at +4, +3, +2, +1, 0, −1 and −2, (+3/−2) lies 0.45 eV below the conduction-band bottom, and (+2/+1) lies 0.19 eV inside the conduction band.", "No charge more positive than +4 was calculated, though it may reach one, so a level may be missing. Only the nearest neighbours are listed, so longer bonds may be left out."], "on_the_method": {"known_error": "Only two deep acceptors' levels were checked, which were 0.06 and 0.13 eV deeper than measured."}}, "run_times": {"this_property": ["Our DFT code, r²SCAN single point (19 atoms, 54 k-points): 9 s on 4 vCPUs (Intel Xeon 6975P-C).", "Our DFT code, HSE06 single point with band energies (19 atoms, 54 k-points, bands at 3 k-points): 57 s on 16 vCPUs (AMD EPYC).", "Our DFT code, r²SCAN single point with band energies (19 atoms, 100 k-points, bands at 4 k-points): 5 s on 16 vCPUs (Intel Xeon).", "Our DFT code, r²SCAN DFPT Γ-point phonons, permittivity and Born charges with their ground state (19 atoms, 81 k-points, further k-points of its own for the field's response): 62 s on 16 vCPUs (AMD EPYC).", "Our DFT code, r²SCAN DFPT Γ-point phonons with their ground state (19 atoms, 275 k-points): 84 s on 16 vCPUs (AMD EPYC).", "pydefect, finite-size charge corrections, 38 runs: 2 to 6 s each on 4 vCPUs, summing to 93 s.", "Its runs, timed or not, include those on the perfect crystal, and the semilocal search for the defect's structures."]}}